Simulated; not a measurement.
{"formula": "Zr2MoB2", "space_group": "P4/mbm", "property": "electric field gradients and quadrupole couplings", "method": {"name": "r²SCAN", "program": "dft", "known_error": "In our tests on 74 crystals, 83 quadrupole couplings of various elements lay typically 10% from the measured ones, and within 25% four times in five, though small ones can be far off."}, "notes": ["The gradients are for atoms at rest. Vzz is the tensor's principal value of largest size. A coupling is the size of eQVzz/h, for the isotope's tabulated quadrupole moment Q (Stone, IAEA, INDC(NDS)-0833, 2021)."], "caution": "Some of these results are doubtful; see the notes after them.", "values": {"sites": {"Zr": {"Vzz_1e21_V_per_m2": 3.82, "asymmetry": 0.52, "isotope": "91Zr", "quadrupole_coupling_size_MHz": 16.2, "highest_NQR_line_MHz": 4.65}, "Mo": {"Vzz_1e21_V_per_m2": 9.7, "asymmetry": 0.0, "isotope": "95Mo", "quadrupole_coupling_size_MHz": 5.16, "highest_NQR_line_MHz": 1.55}, "B": {"Vzz_1e21_V_per_m2": -0.42, "asymmetry": 0.97, "isotope": "11B", "quadrupole_coupling_size_MHz": 0.414, "highest_NQR_line_MHz": 0.238}}}, "structure": {"cell": {"a": 6.342, "c": 3.419}, "sites": [["Zr", "4g", 0.1852, 0.6852, 0], ["Mo", "2b", 0, 0, 0.5], ["B", "4h", 0.399, 0.899, 0.5]], "relaxed_in": "r²SCAN", "starting_structure": "a calculated one from the Alexandria database"}, "ground_state": {"method": "r²SCAN", "program": "dft", "energy_above_hull_meV_per_atom": 70, "magnetic_order": "none"}, "notes_on_the_results": {"notes": ["By Löwdin's projections, B's p orbital along the axis of Vzz holds 0.90 electrons, and the two across it 0.89 each on average. These counts move charge from anions to cations, so they compare only between sites with like neighbours, and to about 0.03 electron. In our tests an imbalance of under 0.2 electron followed the gradient poorly.", "At Zr and Mo, a coarser mesh of k-points may change the gradient by up to a quarter, or by 0.04 × 10²¹ V/m² where it is small.", "Where the asymmetry is near 1, Vzz's sign and axis say little."]}, "run_times": {"this_property": ["r²SCAN single point with electric field gradients (10 atoms, 2,754 k-points): 12 s on 16 vCPUs (AMD EPYC).", "r²SCAN single point with electric field gradients (10 atoms, 1,274 k-points): 15 s on 4 vCPUs (AMD EPYC).", "r²SCAN single point (10 atoms, 648 k-points): 14 s on 4 vCPUs (AMD EPYC).", "Together these used 5.1 vCPU-minutes."]}}